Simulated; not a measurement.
{"series": "Core levels after adsorption of SiH3 on bare silicides and aluminides", "what_changes": "the compound", "about": "These values are gathered from the members' own records, and the series may have further members that aren't given here. A pair of members is compared in the methods that have both. The methods disagree on it if two put it in opposite orders, each by more than any stated margin, and it's otherwise too close to tell if one is within that margin. Signs are counted likewise. A percentage is null where the mean size is within the margin. Agreement between methods doesn't show that they're right.", "quantities": [{"quantity": "Si 2p3/2 binding energy from the Fermi level, in eV", "methods_and_checks": ["Plane-wave PAW DFT in VASP 6.6.1, as the difference of total energies with and without a core hole, corrected on a surface for the hole's periodic images. Each functional takes the same structure, which r²SCAN+rVV10 in our DFT code relaxed, mostly from a learned potential's proposal. Each element's binding energies are tied to one measured line, so the functionals' agreement on their size shows little, and it's their changes between members that test them. The runs have a frozen core, and on our test molecules r²SCAN's 2p shifts of Al, Si, P and S were on average 6 to 7% larger than all-electron PySCF's, by up to 0.6 eV, and some metals' were off by as large a share or more. A small shift whose initial- and final-state parts nearly cancel can be off by a larger one. A member with unlike atoms of an element gives the sort that its note names. Unless the quantity names an element, that atom can be of another element from one member to the next, as the one that binds comes first. Outside metals each face has its own zero, its vacuum level, so a change of binding energy between faces includes that of their potentials, and spectra wouldn't show it as it stands. Members can differ in their site and coverage, and their own records have the known errors."], "members": [{"member": "bare C54-TiSi₂(001)", "note": "2p3/2 of Si in SiH3, bonded to 3 H, and to 2 Si and 2 Ti of the surface; its sort is unchecked against measurements", "r²SCAN": 100.02, "RPBE": 100.04, "PBEsol": 100.08}, {"member": "bare CoSi₂(111), ending in a Si–Co–Si trilayer", "note": "2p3/2 of Si in SiH3, bonded to 3 H, and to Co and Si of the surface; its sort is unchecked against measurements", "r²SCAN": 99.9, "RPBE": 99.94, "PBEsol": 99.95}, {"member": "bare NiSi(010), in the setting Pnma, whose b is the shortest axis", "note": "2p3/2 of Si in SiH3, bonded to 3 H, and to 2 Ni and Si of the surface; its sort is unchecked against measurements", "r²SCAN": 100.14, "RPBE": 100.15, "PBEsol": 100.17}, {"member": "bare NiAl(110)", "note": "2p3/2 of Si in SiH3, bonded to 3 H, and to 2 Ni of the surface; its sort is unchecked against measurements", "r²SCAN": 99.67, "RPBE": 99.72, "PBEsol": 99.75}, {"member": "bare RuAl(110)", "note": "2p3/2 of Si in SiH3, bonded to 3 H, and to 2 Ru and 2 Al of the surface; its own record has a doubt; its sort is unchecked against measurements", "r²SCAN": 99.43, "RPBE": 99.49, "PBEsol": 99.52}], "agreement": {"margin": 0.1, "all methods": {"on_each_member's_sign": {"agree": 5, "disagree": 0}, "on_each_pair's_order": {"agree": 8, "disagree": 0, "too_close_to_tell": 2}}, "RPBE against r²SCAN": {"on_each_member's_sign": {"agree": 5, "disagree": 0}, "on_each_pair's_order": {"agree": 9, "disagree": 0, "too_close_to_tell": 1}, "mean_difference": 0.036, "mean_absolute_difference_as_percent_of_the_mean_size": 0.0, "mean_absolute_difference_in_changes_between_members_as_percent_of_their_mean_size": 7.3}, "PBEsol against r²SCAN": {"on_each_member's_sign": {"agree": 5, "disagree": 0}, "on_each_pair's_order": {"agree": 9, "disagree": 0, "too_close_to_tell": 1}, "mean_difference": 0.062, "mean_absolute_difference_as_percent_of_the_mean_size": 0.1, "mean_absolute_difference_in_changes_between_members_as_percent_of_their_mean_size": 8.5}}}, {"quantity": "shift from the substrate's own line, of a surface atom that the species has changed, in eV", "methods_and_checks": ["Plane-wave PAW DFT in VASP 6.6.1, as the difference of total energies with and without a core hole, corrected on a surface for the hole's periodic images. Each functional takes the same structure, which r²SCAN+rVV10 in our DFT code relaxed, mostly from a learned potential's proposal. Each element's binding energies are tied to one measured line, so the functionals' agreement on their size shows little, and it's their changes between members that test them. The runs have a frozen core, and on our test molecules r²SCAN's 2p shifts of Al, Si, P and S were on average 6 to 7% larger than all-electron PySCF's, by up to 0.6 eV, and some metals' were off by as large a share or more. A small shift whose initial- and final-state parts nearly cancel can be off by a larger one. A member with unlike atoms of an element gives the sort that its note names. Unless the quantity names an element, that atom can be of another element from one member to the next, as the one that binds comes first. Outside metals each face has its own zero, its vacuum level, so a change of binding energy between faces includes that of their potentials, and spectra wouldn't show it as it stands. Members can differ in their site and coverage, and their own records have the known errors."], "members": [{"member": "bare C54-TiSi₂(001)", "note": "2p3/2 of surface Ti bonded to H and 8 Si, and to Si of the species; its sort is unchecked against measurements", "r²SCAN": 0.56, "RPBE": 0.51, "PBEsol": 0.5}, {"member": "bare CoSi₂(111), ending in a Si–Co–Si trilayer", "note": "2p3/2 of surface Si bonded to H, 3 Co and 3 Si, and to Si of the species; its sort is unchecked against measurements", "r²SCAN": 0.06, "RPBE": 0.03, "PBEsol": 0.02}, {"member": "bare NiSi(010), in the setting Pnma, whose b is the shortest axis", "note": "2p3/2 of surface Ni bonded to H and 5 Si, and to Si of the species; its sort is unchecked against measurements", "r²SCAN": -0.57, "RPBE": -0.53, "PBEsol": -0.51}, {"member": "bare NiAl(110)", "note": "2p3/2 of surface Ni bonded to 6 Al and 4 Ni, and to Si of the species; its sort is unchecked against measurements", "r²SCAN": 0.26, "RPBE": 0.22, "PBEsol": 0.21}, {"member": "bare RuAl(110)", "note": "3d5/2 of surface Ru bonded to 6 Al and 4 Ru, and to Si of the species; its own record has a doubt; its sort is unchecked against measurements", "r²SCAN": 0.15, "RPBE": 0.13, "PBEsol": 0.13}], "agreement": {"margin": 0.1, "all methods": {"on_each_member's_sign": {"agree": 4, "disagree": 0, "too_close_to_tell": 1}, "on_each_pair's_order": {"agree": 8, "disagree": 0, "too_close_to_tell": 2}}, "RPBE against r²SCAN": {"on_each_member's_sign": {"agree": 4, "disagree": 0, "too_close_to_tell": 1}, "on_each_pair's_order": {"agree": 8, "disagree": 0, "too_close_to_tell": 2}, "mean_difference": -0.02, "mean_absolute_difference_as_percent_of_the_mean_size": 11.2, "mean_absolute_difference_in_changes_between_members_as_percent_of_their_mean_size": 8.1}, "PBEsol against r²SCAN": {"on_each_member's_sign": {"agree": 4, "disagree": 0, "too_close_to_tell": 1}, "on_each_pair's_order": {"agree": 8, "disagree": 0, "too_close_to_tell": 2}, "mean_difference": -0.022, "mean_absolute_difference_as_percent_of_the_mean_size": 14.4, "mean_absolute_difference_in_changes_between_members_as_percent_of_their_mean_size": 11.0}}}]}